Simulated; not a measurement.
{"formula": "Ba3AlS4Br", "space_group": "Pnma", "property": "electronic permittivity and Born charges", "method": {"name": "HSE06 perturbation theory, with the ions held, on the structure from r²SCAN+rVV10", "program": "dft", "known_error": "In our tests of HSE06 on 19 crystals without moments, the electronic permittivity was typically 2% from the measured one, and at worst 35% too low."}, "notes": ["The indices and the reflectance, at normal incidence, hold well below the gap and above the vibrations, and the polarisability is by Clausius and Mossotti's relation. A single permittivity is a mean over directions, and the single index and the reflectance follow from the mean electronic permittivity. The principal indices are listed lowest first, and the birefringence is their spread.", "Tensors have x along a and y in the plane of a and b, and a Born tensor is that of the atom at its site's listed position, with a row for each direction of the field. An element's sites are numbered in the structure's order.", "The structure's stability wasn't tested in HSE06.", "The remaining notes are on the crystal's structure and ground state.", "The gap in r²SCAN+rVV10 is typically 20 to 30% too narrow, by our tests."], "caution": "Some of these results are doubtful; see the notes after them.", "values": {"electronic_permittivity": 4.35, "refractive_index": 2.09, "principal_refractive_indices": [2.069, 2.084, 2.103], "birefringence": 0.033, "reflectance_below_the_gap": 0.124, "electronic_polarisability_Å3_per_formula_unit": 31.7, "electronic_permittivity_tensor": [[4.34, 0, 0], [0, 4.42, 0], [0, 0, 4.28]], "born_charges_e": [{"site": "Ba1", "mean": 2.77, "tensor": [[2.49, 0, -0.1], [0, 2.84, 0], [0.02, 0, 2.97]]}, {"site": "Ba2", "mean": 2.66, "tensor": [[2.73, 0.05, 0.24], [0.05, 2.8, 0.23], [0.21, 0.24, 2.46]]}, {"site": "Al", "mean": 2.35, "tensor": [[2.39, 0, 0.07], [0, 2.57, 0], [0.11, 0, 2.09]]}, {"site": "S1", "mean": -2.27, "tensor": [[-2.73, 0, 0.13], [0, -1.98, 0], [0.19, 0, -2.09]]}, {"site": "S2", "mean": -2.24, "tensor": [[-2.17, 0, -0.25], [0, -2.19, 0], [-0.27, 0, -2.37]]}, {"site": "S3", "mean": -2.25, "tensor": [[-2.01, -0.12, -0.04], [-0.15, -2.68, -0.32], [-0.04, -0.33, -2.06]]}, {"site": "Br", "mean": -1.42, "tensor": [[-1.41, 0, 0.14], [0, -1.46, 0], [0.09, 0, -1.4]]}]}, "structure": {"cell": {"a": 12.35, "b": 9.621, "c": 8.473}, "sites": [["Ba", "4c", 0.0261, 0.25, 0.0864], ["Ba", "8d", 0.164, 0.0213, 0.5897], ["Al", "4c", 0.3945, 0.25, 0.8102], ["S", "4c", 0.2167, 0.25, 0.8621], ["S", "4c", 0.4915, 0.25, 0.0338], ["S", "8d", 0.0714, 0.5514, 0.1881], ["Br", "4c", 0.2673, 0.25, 0.33]], "relaxed_in": "r²SCAN+rVV10", "starting_structure": "a measured one from the Crystallography Open Database"}, "ground_state": {"method": "r²SCAN+rVV10", "program": "dft", "energy_above_hull_meV_per_atom": 0, "magnetic_order": "none"}, "notes_on_the_results": {"notes": ["Those differ slightly, which adds to the error of any difference between the runs, and can by itself fail a check.", "The field's k-mesh was a little too coarse. So HSE06's response is corrected by two thirds of the change that r²SCAN shows from that mesh to a converged one, since HSE06's electronic permittivity changed by about that share in our tests. Uncorrected, the mean electronic permittivity is 4.28."]}, "run_times": {"this_property": ["HSE06 single point (36 atoms, 4 k-points): 33 s on 16 vCPUs (Intel Xeon).", "HSE06 DFPT permittivity and Born charges with their ground state (36 atoms, 4 k-points): 25 min on 32 vCPUs (Intel Xeon).", "r²SCAN DFPT permittivity and Born charges with their ground state (36 atoms, 4 k-points): 3.6 min on 16 vCPUs (Intel Xeon).", "r²SCAN DFPT permittivity and Born charges with their ground state (36 atoms, 12 k-points, further k-points of its own for the field's response): 40 s on 16 vCPUs (Intel Xeon).", "Together these used 15 vCPU-hours."]}}